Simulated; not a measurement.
{"material": "Ir(111) on Y₂Si₂O₇(111) (thortveitite structure)", "family": "metal films on oxides and halides", "design": {"metal": "Ir(111)", "substrate": "Y2Si2O7(111)"}, "interface": "Ir(111) on Y₂Si₂O₇(111) (thortveitite structure)", "metal_structure": "fcc", "model": "A clean film on a clean face, at 0 K. It is strained to a common cell with at least six of its atoms to a layer, and never to a smaller one or a multiple of that, even where the two lattices match, so it usually meets the face at many different sites. The work of adhesion is the work to part them, or twice the metal's surface energy if that is less. The contact angle follows from it by the Young–Dupré equation.", "method": "r²SCAN+rVV10 with PAW at 450 eV, in the DFT code. The learned potential PET-MAD searched for the face's reconstruction and the film's placing, and DFT relaxed the lowest that it found, with the ceramic's lower half held and the film's outer layers rigid. There is no dipole correction. Each material's crystal and surface energy, and an insulator's band edges, were calculated once beforehand, and aren't among this design's timed runs.", "check_against_measurements": {"summary": "The work of adhesion was compared with published wetting, mostly read at second hand (Harding 1970, Ogino 1973, Li 1992, Gladkikh 2015, and others). Nearly all is of liquid drops, whose works were divided by 0.78, the median ratio of the liquids' measured tensions to the calculated surface energies. On 46 pairs, changes were 0.73 J/m² off, against 0.84 for predicting none, but changes of substrate alone were no better than predicting none, and Fe, Co and Ni on silica came out about 1 J/m² too low. So the least change is supported only for a change of metal. A single contact angle, fitted to all pairs, does better, at 0.60. Pairs that reacted in the laboratory were left out, though some are allowed here, such as Ti on MgO. The angle was not scored, and the height and the barrier are unchecked. Three pairs that were found later, on Y₂O₃ and BaTiO₃, were missed by 0.4 to 0.6 J/m², and leave those figures nearly as they are. Only 16 of the listed crystals were compared, so the rest are unchecked, as are films of Sb, Bi and compounds.", "properties": {"work of adhesion": {"bar": "missed, with an error in a change of 0.73 J/m² where at most 0.45 was allowed, and 73% of signs right where 80% were needed", "least_change_taken_as_resolved": "0.8 J/m²"}}, "failed": {"a work of adhesion's change between two substrates": "an error in a change of 0.68 J/m², against a bar of 0.45 and 0.60 for predicting no change"}}, "work_of_adhesion_J_per_m2": 1.07, "work_to_part_J_per_m2": 1.07, "work_to_part_before_sides_relax_J_per_m2": 1.68, "work_to_part_by_PET_MAD_J_per_m2": 0.72, "given_back_as_sides_relax_J_per_m2": {"film": 0.05, "ceramic": 0.57}, "contact_angle_degrees": 129, "metal_surface_energy_J_per_m2": 2.91, "ceramic_surface_energy_mean_of_both_faces_J_per_m2": 1.54, "first_layer_above_highest_ceramic_atom_angstrom": 1.99, "first_layer_to_nearest_ceramic_atom": {"Ir–O": {"least_angstrom": 2.02, "mean_angstrom": 2.97, "film_atoms": 14, "film_atoms_near_the_least": 2, "near_means_within_angstrom": 0.35}, "Ir–Y": {"least_angstrom": 2.88, "mean_angstrom": 3.68, "film_atoms": 14, "film_atoms_near_the_least": 2, "near_means_within_angstrom": 0.35}, "Ir–Si": {"least_angstrom": 3.2, "mean_angstrom": 3.8, "film_atoms": 14, "film_atoms_near_the_least": 4, "near_means_within_angstrom": 0.35}}, "in_the_top_angstrom_of_a_cell_of_the_bare_face": "3 O, 1 Y and 1 Si", "area_angstrom2": 87.5, "film_principal_strains": [0.0428, -0.0587], "angle_as_laid_between_film_shortest_in_plane_bond_and_face_shortest_repeat_degrees": 0.0, "k_mesh": [5, 2, 1], "electron_barrier_with_HSE06_edges_eV": 3.05, "ceramic_HSE06_gap_on_its_mesh_eV": 6.62, "barrier_range_over_the_middle_atoms_eV": 0.42, "barrier_definition": "The bulk's HSE06 conduction edge, lined up on the electrostatic potential at the slab's middle atoms, less the slab's r²SCAN+rVV10 Fermi level. The range is the span of those atoms' line-ups. That span is between single sites of a thin, relaxed slab, and isn't the mean's error. In 173 test designs the innermost atoms alone moved the mean by at most about 0.25 eV.", "bulk_HSE06_and_r2SCAN_edges_seconds_on_16_CPUs": 20, "crystals": ["Y₂Si₂O₇ is indexed in C2/m, with a = 6.875 Å, b = 8.963 Å, c = 4.717 Å, β = 101.7°, as DFT relaxed it. It started from the Crystallography Open Database's entry 2013549, which PET-MAD relaxed first."], "structure_relaxed_by_PET_MAD": {"cell_angstrom": [[5.648, 0.0, 0.0], [-1.759, 15.489, 0.0], [0.0, 0.0, 28.42]], "elements": ["O", "O", "Y", "Y", "O", "O", "Si", "Si", "O", "O", "O", "O", "O", "O", "Si", "Si", "O", "O", "Y", "Y", "O", "O", "O", "O", "Y", "Y", "O", "O", "Si", "Si", "O", "O", "O", "O", "O", "O", "Si", "Si", "O", "O", "Y", "Y", "O", "O", "O", "O", "Y", "Y", "O", "O", "Si", "Si", "O", "O", "O", "O", "O", "O", "Si", "Si", "O", "O", "Y", "Y", "O", "O", "Ir", "Ir", "Ir", "Ir", "Ir", "Ir", "Ir", "Ir", "Ir", "Ir", "Ir", "Ir", "Ir", "Ir", "Ir", "Ir", "Ir", "Ir", "Ir", "Ir", "Ir", "Ir", "Ir", "Ir", "Ir", "Ir", "Ir", "Ir", "Ir", "Ir", "Ir", "Ir", "Ir", "Ir", "Ir", "Ir", "Ir", "Ir", "Ir", "Ir", "Ir", "Ir", "Ir", "Ir", "Ir", "Ir", "Ir", "Ir", "Ir", "Ir", "Ir", "Ir", "Ir", "Ir", "Ir", "Ir"], "positions_angstrom": [[1.172, 7.568, 5.5], [0.292, 15.313, 5.5], [1.743, 5.251, 6.072], [0.864, 12.995, 6.072], [0.054, 3.976, 5.797], [-0.826, 11.721, 5.797], [3.179, 0.519, 6.473], [2.3, 8.263, 6.473], [2.315, 14.664, 6.782], [3.194, 6.92, 6.782], [4.451, 1.606, 6.3], [3.572, 9.35, 6.3], [3.159, 3.855, 6.63], [2.28, 11.599, 6.63], [4.641, 3.266, 6.777], [3.761, 11.01, 6.777], [2.208, 1.176, 7.596], [1.328, 8.92, 7.596], [-0.486, 7.64, 7.173], [-1.365, 15.384, 7.173], [0.812, 6.021, 7.923], [-0.067, 13.765, 7.923], [5.217, 3.315, 8.317], [4.338, 11.06, 8.317], [1.426, 2.353, 9.202], [0.546, 10.097, 9.202], [5.523, 0.644, 9.217], [4.643, 8.388, 9.217], [1.464, 5.828, 9.404], [0.585, 13.572, 9.404], [2.34, 4.454, 9.479], [1.461, 12.198, 9.479], [2.429, 7.075, 9.834], [1.55, 14.82, 9.834], [3.404, 1.952, 10.299], [2.512, 9.693, 10.267], [4.263, 0.56, 10.293], [3.378, 8.308, 10.282], [0.232, 5.744, 10.465], [-0.655, 13.507, 10.477], [4.348, 4.018, 10.249], [3.471, 11.769, 10.255], [0.542, 2.898, 11.157], [-0.443, 10.595, 11.24], [4.659, 0.311, 11.873], [3.786, 8.038, 11.849], [-0.234, 6.526, 12.495], [-1.172, 14.277, 12.55], [3.634, 5.201, 11.88], [2.759, 12.89, 11.928], [0.935, 2.511, 12.677], [0.006, 10.104, 12.714], [1.557, 0.996, 12.823], [0.661, 8.605, 12.73], [2.319, 3.396, 13.222], [1.417, 10.925, 13.191], [1.625, 5.984, 13.537], [0.58, 13.438, 13.404], [2.87, 5.003, 13.28], [1.889, 12.543, 13.247], [-0.354, 2.803, 13.573], [-1.205, 10.214, 13.792], [3.625, 1.424, 13.555], [2.666, 8.87, 13.597], [4.142, 5.543, 14.192], [3.091, 12.872, 14.293], [2.89, 7.996, 16.372], [5.83, 7.984, 16.33], [4.379, 10.15, 16.1], [2.903, 12.423, 16.282], [7.114, 10.214, 16.328], [5.649, 12.42, 16.37], [4.232, 14.672, 16.381], [2.726, 16.823, 16.357], [7.009, 14.619, 16.355], [5.621, 16.821, 16.325], [4.133, 19.007, 16.327], [4.399, 5.759, 16.238], [6.916, 19.038, 16.379], [7.219, 5.764, 16.278], [2.991, 6.455, 18.528], [5.778, 6.464, 18.491], [4.348, 8.686, 18.492], [2.917, 10.888, 18.455], [7.17, 8.686, 18.555], [5.687, 10.893, 18.522], [4.236, 13.103, 18.54], [2.775, 15.314, 18.552], [7.095, 13.079, 18.52], [5.617, 15.304, 18.551], [4.154, 17.519, 18.549], [2.692, 19.742, 18.512], [6.969, 17.533, 18.552], [5.482, 19.752, 18.507], [3.028, 4.941, 20.706], [5.852, 4.941, 20.706], [4.39, 7.154, 20.706], [2.929, 9.367, 20.706], [7.214, 7.154, 20.706], [5.753, 9.367, 20.706], [4.291, 11.579, 20.706], [2.83, 13.792, 20.706], [7.115, 11.579, 20.706], [5.654, 13.792, 20.706], [4.192, 16.005, 20.706], [2.73, 18.217, 20.706], [7.016, 16.005, 20.706], [5.555, 18.217, 20.706], [2.962, 7.892, 22.92], [5.786, 7.892, 22.92], [4.324, 10.104, 22.92], [2.863, 12.317, 22.92], [7.148, 10.104, 22.92], [5.687, 12.317, 22.92], [4.225, 14.53, 22.92], [2.764, 16.742, 22.92], [7.049, 14.53, 22.92], [5.588, 16.742, 22.92], [4.126, 18.955, 22.92], [4.423, 5.679, 22.92], [6.95, 18.955, 22.92], [7.247, 5.679, 22.92]]}, "structure_relaxed_by_DFT": {"cell_angstrom": [[5.648, 0.0, 0.0], [-1.759, 15.489, 0.0], [0.0, 0.0, 28.42]], "elements": ["O", "O", "Y", "Y", "O", "O", "Si", "Si", "O", "O", "O", "O", "O", "O", "Si", "Si", "O", "O", "Y", "Y", "O", "O", "O", "O", "Y", "Y", "O", "O", "Si", "Si", "O", "O", "O", "O", "O", "O", "Si", "Si", "O", "O", "Y", "Y", "O", "O", "O", "O", "Y", "Y", "O", "O", "Si", "Si", "O", "O", "O", "O", "O", "O", "Si", "Si", "O", "O", "Y", "Y", "O", "O", "Ir", "Ir", "Ir", "Ir", "Ir", "Ir", "Ir", "Ir", "Ir", "Ir", "Ir", "Ir", "Ir", "Ir", "Ir", "Ir", "Ir", "Ir", "Ir", "Ir", "Ir", "Ir", "Ir", "Ir", "Ir", "Ir", "Ir", "Ir", "Ir", "Ir", "Ir", "Ir", "Ir", "Ir", "Ir", "Ir", "Ir", "Ir", "Ir", "Ir", "Ir", "Ir", "Ir", "Ir", "Ir", "Ir", "Ir", "Ir", "Ir", "Ir", "Ir", "Ir", "Ir", "Ir", "Ir", "Ir"], "positions_angstrom": [[1.172, 7.568, 5.5], [0.292, 15.313, 5.5], [1.743, 5.251, 6.072], [0.864, 12.995, 6.072], [0.054, 3.976, 5.797], [-0.826, 11.721, 5.797], [3.179, 0.519, 6.473], [2.3, 8.263, 6.473], [2.315, 14.664, 6.782], [3.194, 6.92, 6.782], [4.451, 1.606, 6.3], [3.572, 9.35, 6.3], [3.159, 3.855, 6.63], [2.28, 11.599, 6.63], [4.641, 3.266, 6.777], [3.761, 11.01, 6.777], [2.208, 1.176, 7.596], [1.328, 8.92, 7.596], [-0.486, 7.64, 7.173], [-1.365, 15.384, 7.173], [0.812, 6.021, 7.923], [-0.067, 13.765, 7.923], [5.217, 3.315, 8.317], [4.338, 11.06, 8.317], [1.426, 2.353, 9.202], [0.546, 10.097, 9.202], [5.523, 0.644, 9.217], [4.643, 8.388, 9.217], [1.464, 5.828, 9.404], [0.585, 13.572, 9.404], [2.34, 4.454, 9.479], [1.461, 12.198, 9.479], [2.429, 7.075, 9.834], [1.55, 14.82, 9.834], [3.405, 1.954, 10.291], [2.514, 9.693, 10.265], [4.263, 0.563, 10.289], [3.381, 8.308, 10.28], [0.232, 5.743, 10.466], [-0.658, 13.509, 10.469], [4.346, 4.022, 10.268], [3.472, 11.77, 10.263], [0.542, 2.9, 11.136], [-0.447, 10.587, 11.21], [4.671, 0.321, 11.86], [3.802, 8.036, 11.838], [-0.221, 6.532, 12.508], [-1.162, 14.294, 12.551], [3.631, 5.226, 11.873], [2.77, 12.912, 11.915], [0.945, 2.527, 12.658], [0.004, 10.101, 12.686], [1.564, 1.011, 12.789], [0.666, 8.604, 12.69], [2.338, 3.4, 13.177], [1.42, 10.923, 13.132], [1.627, 5.967, 13.565], [0.579, 13.426, 13.377], [2.882, 5.007, 13.281], [1.886, 12.535, 13.218], [-0.346, 2.851, 13.544], [-1.212, 10.224, 13.752], [3.635, 1.443, 13.532], [2.672, 8.886, 13.562], [4.168, 5.553, 14.172], [3.078, 12.825, 14.28], [2.886, 8.0, 16.292], [5.811, 7.979, 16.273], [4.367, 10.173, 16.138], [2.876, 12.431, 16.254], [7.084, 10.213, 16.291], [5.637, 12.426, 16.314], [4.227, 14.668, 16.328], [2.708, 16.816, 16.296], [6.984, 14.626, 16.305], [5.583, 16.825, 16.28], [4.086, 19.009, 16.272], [4.358, 5.765, 16.215], [6.893, 19.025, 16.312], [7.205, 5.755, 16.221], [2.982, 6.455, 18.46], [5.782, 6.458, 18.436], [4.342, 8.672, 18.437], [2.911, 10.88, 18.413], [7.158, 8.68, 18.487], [5.677, 10.889, 18.466], [4.228, 13.105, 18.474], [2.765, 15.311, 18.501], [7.096, 13.08, 18.453], [5.616, 15.298, 18.506], [4.146, 17.514, 18.486], [2.684, 19.734, 18.443], [6.962, 17.526, 18.492], [5.478, 19.742, 18.439], [3.021, 4.933, 20.654], [5.845, 4.933, 20.654], [4.384, 7.146, 20.654], [2.922, 9.358, 20.654], [7.208, 7.146, 20.654], [5.746, 9.358, 20.654], [4.285, 11.571, 20.654], [2.823, 13.784, 20.654], [7.109, 11.571, 20.654], [5.647, 13.784, 20.654], [4.186, 15.996, 20.654], [2.724, 18.209, 20.654], [7.01, 15.996, 20.654], [5.548, 18.209, 20.654], [2.955, 7.883, 22.868], [5.779, 7.883, 22.868], [4.318, 10.096, 22.868], [2.856, 12.308, 22.868], [7.142, 10.096, 22.868], [5.68, 12.308, 22.868], [4.219, 14.521, 22.868], [2.757, 16.734, 22.868], [7.043, 14.521, 22.868], [5.581, 16.734, 22.868], [4.12, 18.946, 22.868], [4.417, 5.67, 22.868], [6.944, 18.946, 22.868], [7.241, 5.67, 22.868]]}, "run_times": ["search of a film's placings with PET-MAD (122 atoms): 263 s on 16 vCPUs (AMD EPYC).", "r²SCAN+rVV10 relaxation of a slab, 6 runs (56 to 122 atoms): 25 to 1,949 s each on 16 vCPUs (AMD EPYC, Intel Xeon).", "r²SCAN+rVV10 levels of a slab (122 atoms): 105 s on 16 vCPUs (AMD EPYC)."]}